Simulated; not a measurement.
{"formula": "TaMn2", "space_group": "P6_3/mmc", "property": "an error bar on a formation energy", "method": {"name": "BEEF-vdW's ensemble, starting from the crystal as relaxed in r²SCAN", "program": "VASP 6.6.1", "settings": {"compare": "elements"}, "run_in": "BEEF-vdW", "as_run": ["Energies in BEEF-vdW, by VASP. Each spread is one standard deviation over its ensemble of functionals, with the structures and densities held.", "The crystal was relaxed again in BEEF-vdW, from its ground state's magnetic order, and its volume fell by 6.0%."], "by_quantity": ["formation energy: BEEF-vdW, with its ensemble's spread"], "in_general": "The crystal, its elements and competing phases are relaxed in BEEF-vdW, which has an ensemble of variants (Wellendorff et al., 2012). All variants are GGAs with the same dispersion, so their spread misses shared errors. Of our 124 nonmagnetic compounds, 65% had a measured enthalpy within one spread. BEEF-vdW's formation enthalpies averaged 0.18 eV per atom too shallow for insulators, 0.12 for carbides, nitrides and borides, and about right for intermetallics. VASP gives the energies, their parts, forces and stresses, and ASE makes the ensemble's members from the parts. Our own scripts step the structures to their minima, take differences between phases, and work out the members' spread and shares."}, "notes": ["Energies in BEEF-vdW, by VASP. Each spread is one standard deviation over its ensemble of functionals, with the structures and densities held.", "It wasn't set against any competing phase.", "All the ensemble's functionals are GGAs, so its spread leaves out what a U or exact exchange would do to d or f electrons with moments. Our 124 test compounds had no moments."], "structure": {"cell": {"a": 4.972, "c": 7.988}, "sites": [["Ta", "4f", "1/3", "2/3", 0.0683], ["Mn", "2a", 0, 0, 0], ["Mn", "6h", 0.8284, 0.6568, 0.25]], "relaxed_in": "r²SCAN", "starting_structure": "a calculated one from the Materials Project"}, "values": {"formation_energy_in_BEEF-vdW_in_eV_per_atom": -0.227, "spread_of_the_formation_energy_over_BEEF-vdW's_ensemble_in_eV_per_atom": 0.037}, "notes_on_the_results": {"notes": ["The crystal was relaxed again in BEEF-vdW, from its ground state's magnetic order, and its volume fell by 6.0%.", "Formation energy: −0.227 eV per atom, with a spread of 0.037, from bcc Ta (space group Im-3m) and α-Mn (space group I-43m, taken as ferrimagnetic, unlike the real metal)."], "on_the_method": {"uncertainty_of_the_calculation": {"formation energy": "0.04 eV per atom"}}}, "run_times": {"this_calculation": ["VASP, BEEF-vdW single point, 2 runs (24 atoms, spin-polarised): 8.7 min (16 k-points, light settings) and 28 min (160 k-points) on 32 vCPUs (AMD EPYC).", "The learned potential PET-OMat, finite-difference Hessian to precondition DFT's relaxation, 2 runs (24 atoms): 11 to 20 s each on 4 vCPUs (AMD EPYC).", "VASP, BEEF-vdW relaxation, 2 runs (24 atoms, spin-polarised): 1.9 h (160 k-points, 5 steps) and 2.1 h (60 k-points, 9 steps) on 32 vCPUs (AMD EPYC).", "VASP, BEEF-vdW single point with its error ensemble, 2 runs (spin-polarised): 25 min (24 atoms, 160 k-points) and 30 min (29 atoms, 6×6×6 k-mesh) on 32 vCPUs (AMD EPYC).", "VASP, BEEF-vdW single point with its error ensemble (1 atom, 19×19×19 k-mesh): 25 s on 16 vCPUs (AMD EPYC).", "Together these used 178 vCPU-hours."]}}